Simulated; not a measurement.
{"formula": "AlN", "space_group": "P6_3mc", "property": "point defect", "of": {"defect": "Na on Al's site"}, "method": {"name": "HSE06 supercell at one k-point, with the atoms relaxed from where r²SCAN left them after a search in PBEsol, and corrected for its size, with r²SCAN's changes of energy in a larger supercell of 156 atoms", "program": "VASP 6.6.1, with our DFT code for the band gap and the permittivities, and pydefect 0.10.1 for the correction", "known_error": "This sort of defect wasn't checked systematically, but donors' levels deeper than 0.1 eV were 0.3 eV from measured ones on average, and anion vacancies' 0.5 eV; it binds localised holes less deeply than our study in r²SCAN, by up to 2 eV in the widest gaps; those tests had no larger supercell and no relaxation in the hybrid. This method failed a later check on impurities of many sorts, though it would have passed without the cases in Ge. It missed 11 of 52 measured levels, and we allowed at most a fifth. With each missed one put at a band edge, it was off by 17% of the gap on average, and a guess of mid-gap by 24%. That leaves out 54 more, which it hadn't settled or hadn't been run for. Of the 33 in hosts other than Ge it missed 2, and was off by 9%, against that guess's 24%."}, "notes": ["Charges from +2 to −2 were calculated, in a supercell of 64 atoms whose images lie 9.6 Å apart. There, at one mean-value k-point, away from Γ, VASP relaxed 22 defect structures with PBEsol, and then, with r²SCAN, the best at each charge that the defect held. A relaxation stops, often at its first step in the second functional, once it is predicted to gain under 4 meV more in the first or 8 meV in the second, and that gain is counted. One that runs out of steps may have up to 50 meV left. The size correction (after Kumagai and Oba) uses a static permittivity of 7.7 to 9.1 by axis.", "Each charge's spin was chosen at a k-point that splits degenerate levels, and in PBEsol unless another came close there, so a higher one may be the true one. Only the nearest neighbours are listed, so longer bonds may be left out.", "The remaining notes are on the crystal's structure and ground state.", "The gap in r²SCAN is typically 20 to 30% too narrow, by our tests."], "caution": "Some of these results are doubtful; see the notes after them.", "structure": {"cell": {"a": 3.107, "c": 4.979}, "sites": [["Al", "2b", "1/3", "2/3", 0], ["N", "2b", "1/3", "2/3", 0.3816]], "relaxed_in": "r²SCAN", "starting_structure": "a measured one from the Crystallography Open Database"}, "values": {"host_band_gap_eV": 5.6, "stable_charges": null, "transition_levels": [{"charges": "+1/-1", "above_valence_band_eV": null, "below_conduction_band_eV": null}, {"charges": "-1/-2", "above_valence_band_eV": 1.85, "below_conduction_band_eV": 3.75}], "capture_of_a_carrier": {"charge_before": -1, "captures": "electron", "zero_phonon_line_eV": 3.75, "relaxation_energy_eV": 0.79, "mean_phonon_energy_meV": 78, "huang_rhys_factor": 10.2, "classical_barrier_to_nonradiative_capture_eV": 2.75, "emission_peak_if_radiative_eV": 2.96, "emission_width_at_300_K_eV": 0.62}}, "ground_state": {"method": "r²SCAN", "program": "our DFT code", "energy_above_hull_meV_per_atom": 0, "magnetic_order": "none"}, "notes_on_the_results": {"notes": ["VASP then relaxed the perfect cell and six of the defect's structures in HSE06, on the same lattice. The perfect cell's atoms hardly moved. The valence-band top is the perfect cell's highest level, moved by r²SCAN's step from its k-point to the true top, and the gap of 5.6 eV is HSE06's by our DFT code.", "With r²SCAN, VASP also relaxed the states that are stable or nearly so in a larger supercell, of 156 atoms whose images lie 12.3 Å apart, and corrected them likewise. That changed their energies by +0.04 eV at −1 and −0.01 eV at −2. HSE06 wasn't run in that cell, and its energies at those charges are given the same changes.", "As the Fermi level rises through the gap, the defect's charge seems to go from +1 to −1, then −2. (+1/−1) isn't settled: at a charge of 0, a further hole may well be held like the one before it, but this method can't show by how much. Whatever that state's energy, the charges +1 and −1 cross 1.16 eV above the valence-band top and 4.44 eV below the conduction-band bottom, so the acceptor level is at least that deep. The charge of +1 may not be stable at all, since the state at a charge of 0 may lie lower. (−1/−2) lies 1.85 eV above the valence-band top and 3.75 eV below the conduction-band bottom.", "Counting from the valence-band top, the study from r²SCAN's energies, in the same gap, has (0/−1) not settled; (−1/−2) at 2.27 eV. That study's energy at a charge of −1 isn't plain r²SCAN's, whose self-interaction tends to spread a carrier. The trapped hole's energy is taken from its orbital, as calculated in the same structure without that carrier.", "At a charge of −2, it has 4 N at 2.17 to 2.21 Å, where Al had 4 N at 1.89 Å. At a charge of −1, with one unpaired electron and 72% of the atoms' spin on one N, it has 4 N at 2.16 to 2.21 Å, where Al had 4 N at 1.89 Å. At a charge of +1, with three unpaired electrons and 69% of the atoms' spin on three N, it has 4 N at 2.19 to 2.22 Å, where Al had 4 N at 1.89 Å.", "The defect's own relaxation in HSE06 gained 0.05 eV at +2, 0.03 eV at +1, 0.01 eV at −1 and 0.01 eV at −2. With self-interaction taken out, the study in r²SCAN traps a hole 2.27 eV from the valence-band top, at a charge of −1. Methods can differ by half an eV or more on such a carrier, even on one structure.", "At a charge of −1 the defect can capture an electron from the conduction-band bottom, which frees 3.75 eV. The atoms then move, by 1.1 amu^½ Å in mass-weighted distance, and give 0.79 eV to phonons, so the emission peaks at 2.96 eV. Of that relaxation, 0.25 eV is the correction for the cell's size, mostly for the ions' polarisation beyond it. The motion and its forces are only those within the cell. By the forces that set off that motion, the phonons' mean energy is 78 meV, and so the Huang–Rhys factor is 10. That makes the band 0.59 eV wide at half its height in the cold, and 0.62 eV at 300 K. The two states' parabolas cross 2.8 eV up, which is the classical barrier to capture without light. Any error in HSE06's gap passes into these energies. Stiff modes rule the phonons' mean energy, so the Huang–Rhys factor is a lower bound. In our one test, HSE06 put the emission of C in GaN 0.6 eV too low.", "These further numbers aren't settled. A state at a charge of 0 isn't counted, since a carrier is held only weakly or loosely, and a distortion that wasn't calculated might trap it. If it is counted, then by HSE06's own states, at +2, +1, 0, −1 and −2, (+1/0) lies 1.00 eV above the valence-band top, and (0/−1) lies 1.32 eV above the valence-band top.", "HSE06 often makes so wide a gap too narrow, by a few tenths of an eV or, in the widest, by over 2 eV, so levels may lie further from one edge or both than is given, and one just inside the true gap may be missed.", "This defect has no settled list of stable charges in HSE06 or DD-RSH-CAM, so the functionals aren't compared on those, or on whether it has donor or acceptor levels. The one level that can be compared is (−1/−2): r²SCAN, HSE06 and DD-RSH-CAM put it 41%, 33% and 40% of the way up their gaps, and differ by 8% of the gap. Levels that aren't settled in r²SCAN, HSE06 or DD-RSH-CAM are left out of this comparison, and the functionals may differ more on those. These results aren't independent: each hybrid starts from r²SCAN's structures and spins and tries no other charge, and r²SCAN takes HSE06's band edges.", "Across a series of dopants on Al's site in this crystal, r²SCAN, HSE06 and DD-RSH-CAM mostly agree on the trend of the levels that all three give as values. Among 11 dopants, 52 pairs of those levels have the same charges and lie at least 5% of the gap apart in some functional, and all three put 49 of these pairs in the same order. That leaves out any level that one of them doesn't settle, on which they may agree less. On whether a dopant can turn positive, negative, both or neither anywhere in the gap, they agree for 10 of the 13 whose stable charges all three give.", "The remaining notes are on the crystal's structure and ground state.", "Only estimates put some other structures of this formula higher, so one may still be lower. They rest partly on a stored DFT result in our DFT code's r²SCAN, and partly on structures that a learned potential relaxed, and DFT didn't."]}, "run_times": {"this_property": ["Our DFT code, r²SCAN single point (4 atoms, 320 k-points): 4 s on 4 vCPUs (AMD EPYC).", "Our DFT code, HSE06 single point (4 atoms, 144 k-points): 3 s on 16 vCPUs (AMD EPYC).", "Our DFT code, r²SCAN single point with band energies (4 atoms, 600 k-points, bands at 4 k-points): 4 s on 4 vCPUs (AMD EPYC).", "Our DFT code, r²SCAN DFPT Γ-point phonons, permittivity and Born charges with their ground state (4 atoms, 320 k-points, further k-points of its own for the field's response): 8 s on 4 vCPUs (Intel Xeon).", "pydefect, finite-size charge corrections, 34 runs: 1 to 3 s each on 4 vCPUs, summing to 72 s.", "Its runs, timed or not, include those on the perfect crystal, and the semilocal search for the defect's structures."]}}